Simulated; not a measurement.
{"step": "CH4* → CH3* + H*", "face": "CoSi₂(111)", "about": "Part of a network of reactions for the thermal atomic layer deposition of CoSi2 on itself. The slab was cut from the crystal at rev-vdW-DF2's lattice (a = 5.349 Å), and is 10.7 Å thick, with its lowest 50% of atoms held and Si outermost. In rev-vdW-DF2 it had the lowest surface energy of 18 endings of 9 low-index faces that aren't polar, each in its smallest cell, at chemical potentials midway between those of the film's equilibria with its two neighbouring solids. In rev-vdW-DF2's tests of this slab with Cl, CO and an adatom, a finer k-mesh than the energies' moved an energy of adsorption by up to 0.02 eV (1.6%), a wider cell (where the site was the same) by 0.01 eV (1.2%), and more held layers by 0.09 eV (7.5%), where the percentages are of those energies' mean size.", "method": "Plane-wave PAW DFT in our DFT code. rev-vdW-DF2 made the structures and vibrations, from starts that learned potentials proposed, and r²SCAN+rVV10, optB88-vdW and RPBE are single points on those structures. optB88-vdW is close kin to rev-vdW-DF2, so their agreement shows little, and RPBE has no dispersion, so it binds large fragments too weakly. A star marks what is adsorbed. Each fragment is alone in its cell on a clean face, where a film that grows is crowded and rough. Energies are electronic, with no zero-point energy unless they say so. The slab is Co36Si72, with its lowest 54 atoms held, in a cell of 1.12 nm² by 27.5 Å, with a dipole correction. Its k-mesh is 2×2 shifted for structures and 3×3 shifted for energies, which are extrapolated from a Gaussian smearing of 0.2 eV. Each energy had a search for lower electronic states. rev-vdW-DF2's also tested for a magnet, and the other methods have spin only where it found one. Wavenumbers are with the slab held still, so by the reduced mass the stretch of a bond to one of its atoms is too low, by up to about half where that atom is much the lighter. Reactants and products are each at their lowest found, and apart, from runs that aren't among those timed here. Free molecules and solids were relaxed in rev-vdW-DF2 too, in cells and meshes of their own, and each method has one cutoff for them and the slab. Atoms count as bonded within 1.22 times the sum of their covalent radii plus 0.1 Å, and hollows of different stacking aren't told apart.", "search": "The learned potential PET-MAD began 18 scans and 40 guesses with the bonds half made, and refined the lowest, which it also tried at 24 other places. Another learned potential climbed from 32 copies of the lowest tops. DFT tried 3 of the lowest paths, and a lower one may exist. Moves between sites and conformers are taken to be faster than the step. One calculator jumped between all these structures, which is the likely cause of any warning on its trajectory's energy.", "known_errors": ["Against 15 barriers of small molecules on Ru, Rh, Ir and NiAl, derived from measurements (three are those of functionals that match molecular beams, one of them RPBE), the mean absolute error was 0.41 eV (46% of the mean size) in rev-vdW-DF2, 0.50 (55%) in r²SCAN+rVV10, 0.35 (39%) in optB88-vdW and 0.16 (18%) in RPBE. On average rev-vdW-DF2 put the 7 from the gas 0.56 eV (77%) too low, the 5 splittings on the surface 0.29 eV (31%) too low and the 3 recombinations 0.28 eV (22%) too high. In rev-vdW-DF2, 29 differences between them of over 0.2 eV (0.87 on average) were 58% off, and 86% had the right sign. So rev-vdW-DF2 missed our pass mark (0.2 eV and 25%, with differences under 50% off and 85% right in sign). RPBE met it. Trends between faces are barely tested. No measured case had a halogen, a precursor or a large ligand, or was on Mo or a silicide.", "A random 162 steps were searched again on PET-MAD alone, about three times as hard and from another seed. In rev-vdW-DF2 its top was over 0.1 eV lower (about 14% of a typical barrier) in 24, and that much higher in 11. Only 10 of the lower ones were converged saddles that lead to the products, and those were at most 0.5 eV lower.", "As a test of the program alone, VASP made r²SCAN+rVV10 single points on the same structures for 1099 steps of smaller fragments without spin. Its barriers differed from our DFT code's by a mean 0.004 eV (0.6% of their mean size), and by at most 0.03."], "outcome": "The top is a saddle that was converged on DFT's forces, with a negative curvature along its mode. DFT relaxations from its two sides gave the structures before and after it. Those could stop at 0.05 eV/Å, so either may be a shelf and no true minimum.", "top_above_the_reactants_eV": {"rev-vdW-DF2": 1.27, "r²SCAN+rVV10": 1.13, "optB88-vdW": 1.4, "RPBE": 1.57, "range": "0.44 eV, 33% of their mean size (0.27 eV without RPBE)"}, "top_above_the_free_molecule_eV": {"rev-vdW-DF2": 1.15, "r²SCAN+rVV10": 1.01, "optB88-vdW": 1.24, "RPBE": 1.62, "range": "0.61 eV, 49% of their mean size (0.23 eV without RPBE)", "signs": "agree"}, "reaction_energy_eV": {"rev-vdW-DF2": -0.12, "r²SCAN+rVV10": -0.37, "optB88-vdW": -0.06, "RPBE": 0.15, "range": "0.52 eV, 297% of their mean size (0.31 eV without RPBE)", "signs": "differ, but only by RPBE's"}, "rates": {"about": "By transition-state theory, at kT/h over the highest in free energy of the top and the two sides, with no tunnelling, diffusion or count of equivalent paths. Where two fragments meet, a constant is per site, and is to be multiplied by both coverages. The adsorbate's atoms vibrate harmonically on a rigid slab, with imaginary modes and those under 50 cm⁻¹ raised to that, which understates the entropy of what is loosely bound.", "°C": [200, 300, 400], "forward": {"rev-vdW-DF2_zero_point_change_to_the_top_eV": -0.09, "rev-vdW-DF2_prefactor_over_the_top_at_300_°C_per_s": "3.2e+09", "log10_rate_constant_per_s": {"rev-vdW-DF2": [-2.9, -0.8, 0.7], "r²SCAN+rVV10": [-1.5, 0.4, 1.7], "optB88-vdW": [-4.3, -2.0, -0.3], "RPBE": [-6.2, -3.5, -1.6], "range": [4.7, 3.9, 3.3], "range_without_RPBE": [2.8, 2.4, 2.0]}}, "backward": {"rev-vdW-DF2_zero_point_change_to_the_top_eV": -0.02, "rev-vdW-DF2_prefactor_over_the_top_at_300_°C_per_s": "5.7e+12", "log10_rate_constant_per_s": {"rev-vdW-DF2": [-1.8, 0.8, 2.6], "r²SCAN+rVV10": [-3.0, -0.2, 1.7], "optB88-vdW": [-2.5, 0.2, 2.1], "RPBE": [-2.1, 0.5, 2.3], "range": [1.2, 1.0, 0.9], "range_without_RPBE": [1.2, 1.0, 0.9]}}, "from_the_gas": {"about": "Of an ideal gas that is trapped at every collision, and then either leaves or takes this step, on 15 sites a nm².", "collisions_per_site_and_s_at_10_Pa": [20000.0, 18000.0, 17000.0], "log10_chance_per_collision": {"rev-vdW-DF2": [-14.0, -11.9, -10.4], "r²SCAN+rVV10": [-12.5, -10.7, -9.4], "optB88-vdW": [-15.0, -12.7, -11.1], "RPBE": [-19.1, -16.1, -14.0], "range": [6.6, 5.4, 4.6], "range_without_RPBE": [2.5, 2.0, 1.7]}}}, "in_rev-vdW-DF2": {"apart": {"CH4*": "no bond to the slab", "CH3*": "C to 1 Si", "H*": "H to 1 Co and 1 Si"}, "along_the_path": {"before": {"eV_against_the_top_on_the_structures_mesh": -1.27, "parting_C1–H5_Å": 1.1, "bonded": "no bond to the slab"}, "top": {"eV_against_the_top_on_the_structures_mesh": 0.0, "parting_C1–H5_Å": 1.57, "bonded": "C to 1 Co; H to 1 Co and 1 Si"}, "after": {"eV_against_the_top_on_the_structures_mesh": -0.12, "parting_C1–H5_Å": 2.05, "bonded": "C to 1 Co; H to 1 Co and 1 Si"}}, "at_the_top": {"bonds_to_the_slab_Å": {"C1–Co(s)": [2.23], "H5–Co(s)": [1.55], "H5–Si(s)": [1.8]}, "own_bonds_Å": {"C1–H2": 1.1, "C1–H3": 1.1, "C1–H4": 1.1}, "bader_charge_e": -0.29, "bader_charges_e": {"C1": -0.22, "H2": 0.03, "H3": 0.03, "H4": 0.04, "H5": -0.18}, "work_function_eV": {"clean": 5.15, "with_it": 4.79}, "d_band_centre_of_the_bonded_atoms_when_clean_eV": -1.26, "largest_move_of_a_slab_atom_Å": 0.36, "wavenumbers_cm-1": "686i 118 217 278 353 417 835 893 1196 1406 1417 1724 2920 3007 3010", "structure_Å": "C1 0.00 0.00 1.84; H2 0.75 0.60 2.38; H3 -0.14 -0.95 2.38; H4 -0.95 0.55 1.82; H5 1.14 -0.66 0.99; Co(s) 0.43 -0.25 -0.32; Si(s) 2.44 -1.42 0.00"}}, "notes": ["No barrier was sought between the gas and its adsorbed state."], "run_times": ["a search for a fragment's poses with the learned potential PET-MAD (113 atoms): 189 s on 16 vCPUs (AMD EPYC).", "a search for a step's saddles with the learned potential PET-MAD (113 atoms): 2,637 s on 16 vCPUs (AMD EPYC).", "rev-vdW-DF2 search for a saddle and its ends in our DFT code, with the learned potential PET-MAD choosing the steps, 2 runs (113 atoms): 621 to 727 s each on 16 vCPUs (AMD EPYC).", "rev-vdW-DF2 relaxation of a slab in our DFT code (108 atoms): 32 s on 16 vCPUs (AMD EPYC).", "rev-vdW-DF2 single point on a slab in our DFT code, with a search for lower electronic states, 3 runs (108 to 113 atoms): 19 to 409 s each on 16 vCPUs (AMD EPYC).", "r²SCAN+rVV10 single point on a slab in our DFT code, with a search for lower electronic states, 2 runs (108 to 113 atoms): 115 to 246 s each on 16 vCPUs (AMD EPYC).", "optB88-vdW single point on a slab in our DFT code, with a search for lower electronic states, 2 runs (108 to 113 atoms): 45 to 90 s each on 16 vCPUs (AMD EPYC).", "RPBE single point on a slab in our DFT code, with a search for lower electronic states, 2 runs (108 to 113 atoms): 34 to 66 s each on 16 vCPUs (AMD EPYC).", "searches for saddles and their ends with a learned potential, and not DFT (113 atoms): 10 s on one shared H100.", "rev-vdW-DF2 force constants of an adsorbate by finite differences in our DFT code (113 atoms): 639 s on 16 vCPUs (AMD EPYC)."]}